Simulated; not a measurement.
{"formula": "BiSc4N3", "space_group": "P6_3/mmc", "property": "optical response and colour of a metal", "method": {"name": "r²SCAN", "program": "dft", "known_error": "In our tests on 21 metals, its reflectance near 633 nm missed the measured one by 4 percentage points in the median, but by 19 to 28 in copper, TiN and AuAl₂, and in an earlier test by 38 in VN."}, "notes": ["The spectrum is that of independent particles, without local fields or spin–orbit coupling. The free electrons' damping isn't calculated, but taken as 0.1 eV. The transitions between bands are smeared by 0.1 eV, and their lifetimes, which would smooth peaks and dips, are left out.", "A reflectance is a flat surface's at normal incidence, and the colour is that of its mirror reflection in daylight. They and ε are means over polarisations. The film is free-standing and has that mean ε, and the sunlight is AM1.5G. The sphere is far smaller than the wavelength, and a value for a range is a mean over photon energy. The dip is the lowest clear local minimum from 390 to 750 nm, and its place is only rough.", "The lowest plasmon is taken as the first energy at which ε₁ rises through zero with an ε₂ under 2, or under 5 if that zero is sharp. The strongest peak of energy loss can lie far higher. Over 8 eV ε₁ often grazes zero, so the plasmon can be many eV wide, and another zero could have counted. Its energy hasn't been tested against measurement."], "values": {"unscreened_plasma_energy_of_free_electrons_eV": 4.41, "least_unscreened_plasma_energy_over_polarisations_eV": 2.45, "polarisation_of_plasmon_and_onset": "across c", "lowest_plasmon_eV": 13.71, "interband_onset_eV": null, "reflectance_percent": {"450 nm": 26, "550 nm": 39, "633 nm": 52, "650 nm": 56}, "permittivity_at_633_nm": {"ε1": -4.5, "ε2": 5.8}, "dip_in_reflectance": {"wavelength_nm": 420, "reflectance_percent": 20}, "interband_ε2": {"0.5 eV": 42, "0.75 eV": 43, "1 eV": 34, "1.25 eV": 21, "1.5 eV": 14, "2 eV": 5.5, "3 eV": 3.7, "5 eV": 7.5}, "plasmonic_quality_−ε1/ε2_at_633_nm": 0.78, "colour_CIELAB": {"L*": 69, "a*": 4, "b*": 18, "C*": 18}, "sunlight_absorbed_by_an_opaque_piece_percent": 44, "daylight_through_a_10_nm_film_percent": 58, "width_of_hyperbolic_range_eV": 0.0, "absorption_of_a_small_sphere_in_water_um2_per_um3": {"400 to 700 nm": 27, "700 to 1350 nm": 7.0}, "mean_interband_ε2_from_800_to_2500_nm": 31}, "structure": {"cell": {"a": 3.29, "c": 24.585}, "sites": [["Bi", "2c", "1/3", "2/3", 0.25], ["Sc", "4e", 0, 0, 0.15], ["Sc", "4f", "1/3", "2/3", 0.05], ["N", "2a", 0, 0, 0], ["N", "4f", "1/3", "2/3", 0.6072]], "relaxed_in": "r²SCAN", "starting_structure": "a calculated one from the Open Quantum Materials Database"}, "ground_state": {"method": "r²SCAN", "program": "dft", "energy_above_hull_meV_per_atom": 129, "magnetic_order": "none"}, "notes_on_the_results": {"notes": ["The free electrons' plasma energy is 4.41 eV (5.1 across c and 2.5 along c). The plasmon is given for light polarised across c, where the crystal conducts best. That polarisation's ε₁ first rises through zero at 2.76 eV, but with an ε₂ of 4.1 that is too damped to count as a plasmon. With such a loss a zero counts only if its width is under a fifth of its energy, and this one's width is 0.71 eV. The lowest zero that is sharp, or has little loss, is the plasmon at 13.71 eV.", "Up to 8 eV, the mean ε₂ of the transitions between bands has local peaks of 42 at 0.7 eV and 9.2 at 4.4 eV. For light polarised across c, the ε₂ of the transitions between bands is already over 1 at 0.3 eV, the lowest energy that is looked at, so no onset is given. A clear window, in which it stays under 1 just above the plasmon, is looked for only where the plasmon lies under 5 eV.", "At 633 nm, by axis, ε is −6.5 + 6.8i across c and −0.48 + 3.8i along c. Depending on the polarisation, it reflects 62% across c and 30% along c, a contrast of 32 points.", "Between 0.5 and 5 eV, a small sphere of it in water absorbs with its most prominent peak at 2.65 eV, where its cross-section for each volume is 34 μm² per μm³ and ε is −0.97 + 4.8i for the polarisation that absorbs most. By 5 eV that cross-section has risen further, to 49. The sphere's plasmon needs ε₁ near −3.5 and a small ε₂.", "From 6.46 eV to 7.58 eV, ε₁ is negative for one polarisation and positive for another, and that is the widest of several such stretches. But to count as hyperbolic it has to be larger in size than ε₂ in both, and no such range is 0.05 eV wide. Within that stretch it comes nearest at 7.28 eV, where ε is 1.1 + 6.2i across c and −0.83 + 6.4i along c."]}, "run_times": {"this_property": ["r²SCAN single point with independent-particle optics (16 atoms, 338 k-points, 187 bands, k·p interpolation between the k-points): 2.6 min on 4 vCPUs (AMD EPYC)."]}}